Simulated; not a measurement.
{"formula": "La2Pd2Al", "space_group": "C2/c", "property": "relaxed structure and formation energy", "method": {"name": "r²SCAN", "program": "dft", "known_error": "On alloys and other crystals with few anions or none in our tests, it missed measured formation enthalpies by 0.05 eV per atom and volumes by 1.5% on average. Its competing phases and elements may have used any of our builds. Put on one zero, their energies agreed within 0.13 meV per atom in nine of ten, but about one magnetic run in fifty ended in another state."}, "notes": ["A learned potential took the relaxation's first steps, and DFT finished it. No distortion of lower symmetry was looked for, except any that an order of spins or orbitals brings, so the crystal may be unstable against one.", "The hull is built from a list of measured and predicted phases of these elements, in the same method. Most of those were relaxed by a learned potential and then loosely by DFT, which in a few left the potential's cell as it was.", "In our tests the cohesive energies of 22 transition metals missed by 0.4 eV per atom on average, and a compound carries its elements' errors in proportion.", "The states at the Fermi level are averaged over about 0.1 eV.", "The formation energy is relative to double hcp La, fcc Pd (ferromagnetic in r²SCAN, unlike the real metal; the moments lower that metal by about 10 meV per Pd atom) and fcc Al."], "caution": "Some of these results are doubtful; see the notes after them.", "values": {"formation_energy_eV_per_atom": -0.825, "energy_above_hull_meV_per_atom": 16, "cohesive_energy_eV_per_atom": 4.76, "band_gap_eV": 0.0, "states_at_fermi_level_per_eV_per_atom": 0.64, "unenhanced_sommerfeld_coefficient_mJ_per_K2_per_mol_of_atoms": 1.51, "density_g_per_cm3": 7.4, "volume_Å3_per_atom": 23.24, "magnetic_order": "none", "dimensions_of_bonding": 3, "is_polar": false, "nearest_neighbours_Å": {"Pd–Al": 2.68, "La–Pd": 3.03}, "neighbours": {"La": "6 Pd at 3.03 to 3.25 Å, 4 Al at 3.42 to 3.47 Å and 5 La (2 at 3.68, 1 at 3.76 and 2 at 3.78 Å)", "Pd": "2 Al at 2.68 and 2.70 Å, 2 Pd at 2.82 and 2.99 Å and 6 La at 3.03 to 3.25 Å", "Al": "4 Pd (2 at 2.68 and 2 at 2.70 Å) and 8 La at 3.42 to 3.47 Å [distorted icosahedron]"}, "lowest_mixture_of_other_formulas": [{"formula": "LaPdAl", "space_group": "Pnma", "share_of_atoms": 0.6, "formation_energy_eV_per_atom": -0.838, "structure_is_by_analogy": true}, {"formula": "LaPd", "space_group": "Cmcm", "share_of_atoms": 0.4, "formation_energy_eV_per_atom": -0.844, "structure_is_from": "the Materials Project"}], "energy_above_that_mixture_meV_per_atom": 16}, "structure": {"cell": {"a": 10.074, "b": 5.777, "c": 8.264, "beta": 104.93}, "sites": [["La", "8f", 0.1489, 0.1466, 0.1496], ["Pd", "8f", 0.1286, 0.3703, 0.5017], ["Al", "4e", 0, 0.648, 0.25]], "relaxed_in": "r²SCAN", "before_relaxation": {"source": "a calculated one from the Alexandria database", "space_group": "C2/c", "cell": {"a": 10.13, "b": 5.779, "c": 8.272, "beta": 104.7}, "sites": [["La", "8f", 0.1494, 0.1445, 0.1492], ["Pd", "8f", 0.1284, 0.369, 0.502], ["Al", "4e", 0, 0.6476, 0.25]]}}, "notes_on_the_results": {"notes": ["Learned potentials relaxed some other structures of this formula and put them higher, and DFT didn't calculate them, so one may still be lower. The nearest is in space group P4/mbm, and is estimated to lie about 40 meV per atom higher.", "The relaxed crystal is itself among the listed phases, one from Alexandria.", "No lower state came from starting with parallel or opposed spins."]}, "run_times": {"relaxation_and_ground_state": ["The learned potential PET-MAD, first guess at the structure, which DFT may not use (10 atoms): 14 s on 4 vCPUs (Intel Xeon).", "r²SCAN single point, 2 runs (10 atoms): 15 s (144 k-points, light settings) and 24 s (48 k-points, spin-polarised) on 4 vCPUs (AMD EPYC).", "r²SCAN single point, 9 runs: from 11 s (10 atoms, 144 k-points, spin-polarised, light settings) to 23 s (20 atoms, 72 k-points, spin-polarised, light settings) on 16 vCPUs (AMD EPYC), summing to 2.1 min.", "r²SCAN relaxation (10 atoms, 192 k-points, 5 steps): 17 s on 16 vCPUs (AMD EPYC).", "r²SCAN single point with band energies (10 atoms, 200 k-points, bands at 297 k-points): 16 s on 16 vCPUs (AMD EPYC).", "Together these used 46 vCPU-minutes."]}}